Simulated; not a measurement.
{"material": "amorphous Zr₅₀Mo₂₈Ni₁₂B₁₀", "family": "amorphous metals", "design": {"base": "Zr", "second": "B", "second_percent": 10, "third": "Ni", "third_percent": 12, "fourth": "Mo", "fourth_percent": 28}, "nominal_atomic_percent": {"B": 10.0, "Mo": 28.0, "Ni": 12.0, "Zr": 50.0}, "method": "One cell of this glass, which learned potentials quenched from the melt and DFT then relaxed. One cell's values scatter about the glass's. So fast a quench leaves more disorder than a real glass has, and the composition may really crystallise or unmix. VASP then calculated the cells in r²SCAN at one k-point, without spin. A cell counts as relaxed if no force is over 0.15 eV/Å. For the moduli, our DFT code relaxed the atoms of this cell further, to a tolerance of 0.01 eV/Å, in r²SCAN at one k-point, at VASP's volume and with spin treated as in VASP. Atoms moved by up to 0.25 Å, so the moduli are of a slightly different structure from the other values'. Our DFT code then relaxed the atoms again under each of six strains, at ±1%. A cell gives no moduli if an atom then moves by over 0.15 Å. One k-point is coarse for a metal, so a finer mesh could move the moduli either way. The moduli are Voigt's averages, an upper bound. Neighbours are counted within the mean of their solid-angle shells (but within 0.4 Å of the sum of their covalent radii for a pair of B or P with B, Si, P or Ge), and their means are over the atoms. The mean bond length averages each kind of bond's median. The formation energy is from the elements' crystals and molecules, whose runs had their own cutoff and k-meshes, with no correction.", "check_against_measurements": {"summary": "Against measurements on amorphous metals, this method's mean error, and its root-mean-square error in a change, were: density 3% high and 9% (31 cases); Young's modulus 9% low and 17% (58 cases, and 2 with no value). Over amorphous materials of all sorts, they were 1% high and 2% for 50 bond lengths, and 1% high and 13% for 53 coordination numbers. No formation energy or thermal conductivity was compared. Magnetisations were compared almost only for alloys rich in Fe, Co and Ni. The spins start parallel, so a dilute alloy can keep a moment here and really be no ferromagnet, as Co₄₅Y₅₅ did, with 0.12 T. Moduli for which DFT relaxed the atoms under strain, as here, weren't compared with measurements. In those that were, a learned potential proposed how the atoms shift, which relaxes them less fully, and so gives stiffer values. So this record's method is probably further below measured moduli, on average, than that comparison shows.", "properties": {"density": {"bar": "missed, with an error in a change of 9%, against a bar of 5.5% and 80% for predicting no change", "least_change_taken_as_resolved": "10%"}, "Young's modulus": {"bar": "unchecked", "least_change_taken_as_resolved": "22%"}}}, "atoms_in_the_cell": {"B": 10, "Mo": 28, "Ni": 12, "Zr": 50}, "density_g_per_cm3": 7.492, "youngs_modulus_gpa": 84.578, "mean_coordination": 12.1, "mean_bond_length_angstrom": 2.947, "formation_energy_ev_per_atom": -0.03, "bulk_modulus_gpa": 130.491, "shear_modulus_gpa": 30.381, "failures": [], "structure_from_the_learned_potential": {"cubic_cell_side_angstrom": 12.157, "positions_angstrom": {"B": [[3.441, 2.938, 11.204], [7.559, 11.452, 11.574], [10.198, 4.656, 0.507], [3.393, 10.289, 7.336], [5.945, 2.143, 4.201], [10.025, 3.643, 3.978], [4.8, 1.337, 5.402], [11.955, 1.113, 1.452], [3.96, 7.617, 1.156], [10.5, 10.344, 2.172]], "Mo": [[4.938, 5.737, 7.483], [12.063, 6.954, 4.643], [3.437, 10.06, 9.692], [9.913, 1.613, 4.974], [9.817, 5.868, 4.895], [11.45, 2.812, 0.077], [2.553, 11.39, 11.616], [8.475, 3.067, 0.548], [4.944, 11.643, 6.901], [12.141, 8.36, 1.704], [12.045, 0.107, 11.336], [8.845, 4.758, 2.448], [6.836, 8.989, 3.886], [3.73, 2.034, 3.502], [11.603, 12.15, 8.765], [2.094, 8.022, 4.444], [7.995, 1.988, 3.151], [1.99, 4.704, 4.37], [10.549, 9.401, 0.091], [8.113, 9.04, 8.147], [9.487, 5.745, 7.57], [11.653, 6.975, 7.199], [7.059, 10.087, 6.071], [4.056, 0.943, 10.426], [6.92, 4.712, 11.713], [0.367, 10.975, 1.232], [3.165, 4.105, 2.377], [2.282, 8.557, 0.063]], "Ni": [[10.139, 1.721, 10.417], [1.477, 0.07, 2.973], [5.279, 3.399, 10.412], [10.417, 2.436, 2.389], [7.648, 9.205, 11.092], [3.673, 12.149, 2.009], [7.273, 0.479, 1.194], [5.019, 5.94, 9.905], [0.378, 2.35, 7.742], [11.017, 9.835, 8.011], [7.362, 6.358, 3.792], [11.189, 0.116, 3.13]], "Zr": [[7.957, 3.961, 5.362], [1.981, 6.543, 2.033], [5.275, 2.141, 0.709], [2.301, 7.087, 9.724], [7.48, 1.538, 10.536], [0.042, 9.946, 4.009], [2.824, 11.67, 5.045], [9.833, 2.383, 7.916], [3.276, 9.607, 2.407], [4.986, 8.292, 11.236], [0.598, 2.3, 3.587], [5.134, 1.953, 8.034], [11.645, 4.068, 5.879], [4.273, 5.304, 0.113], [7.206, 1.149, 6.02], [2.42, 2.39, 6.201], [7.34, 6.906, 9.677], [10.243, 7.833, 9.557], [2.125, 1.742, 0.819], [9.846, 8.71, 6.034], [6.346, 7.417, 1.643], [0.504, 9.685, 10.211], [4.403, 9.152, 5.358], [2.272, 0.005, 8.325], [9.477, 4.502, 10.325], [7.967, 9.989, 1.351], [9.555, 8.029, 3.023], [2.356, 6.185, 6.588], [4.478, 6.578, 3.845], [8.919, 6.81, 0.25], [1.184, 2.129, 10.095], [7.086, 6.996, 6.252], [0.039, 4.895, 8.903], [7.051, 4.226, 8.38], [1.524, 4.524, 11.703], [11.581, 5.048, 2.478], [8.972, 11.246, 4.012], [4.763, 3.931, 5.466], [9.729, 0.303, 0.793], [4.846, 8.379, 8.131], [9.173, 11.578, 7.266], [5.251, 11.184, 0.167], [6.171, 4.222, 2.607], [3.167, 4.043, 8.923], [6.332, 10.985, 9.327], [5.79, 11.855, 3.562], [11.809, 6.593, 11.781], [9.455, 10.945, 10.199], [11.982, 0.218, 6.059], [1.319, 9.281, 7.026]]}}, "structure_relaxed_by_dft": {"cubic_cell_side_angstrom": 12.134, "positions_angstrom": {"B": [[3.462, 2.93, 11.179], [7.55, 11.482, 11.509], [10.232, 4.591, 0.58], [3.397, 10.257, 7.246], [5.953, 2.106, 4.135], [10.017, 3.642, 4.012], [4.804, 1.254, 5.355], [11.969, 1.151, 1.389], [3.872, 7.756, 0.962], [10.507, 10.376, 2.077]], "Mo": [[4.877, 5.743, 7.355], [12.025, 6.938, 4.739], [3.433, 10.05, 9.576], [9.848, 1.599, 4.871], [9.778, 5.807, 4.946], [11.495, 2.813, 0.004], [2.578, 11.379, 11.537], [8.438, 3.063, 0.551], [4.996, 11.611, 6.863], [0.022, 8.362, 1.781], [12.133, 0.057, 11.286], [8.853, 4.745, 2.466], [6.89, 8.972, 3.873], [3.685, 1.962, 3.51], [11.539, 0.081, 8.762], [2.097, 8.023, 4.486], [7.99, 1.948, 3.11], [1.93, 4.654, 4.441], [10.687, 9.373, 0.001], [8.078, 8.978, 8.155], [9.411, 5.753, 7.552], [11.587, 6.988, 7.24], [7.018, 10.008, 6.101], [4.109, 0.942, 10.358], [6.831, 4.67, 11.793], [0.507, 11.022, 1.293], [3.178, 4.116, 2.49], [2.121, 8.691, 0.01]], "Ni": [[10.168, 1.713, 10.354], [1.465, 0.14, 3.137], [5.281, 3.388, 10.396], [10.398, 2.538, 2.289], [7.6, 9.174, 11.005], [3.585, 12.025, 1.996], [7.308, 0.405, 1.238], [4.936, 5.937, 9.848], [0.313, 2.321, 7.79], [10.948, 9.792, 7.985], [7.423, 6.446, 3.764], [11.139, 0.177, 3.072]], "Zr": [[7.796, 3.942, 5.307], [2.075, 6.57, 2.077], [5.298, 2.112, 0.786], [2.321, 7.049, 9.738], [7.432, 1.535, 10.455], [12.09, 9.995, 4.02], [2.777, 11.547, 5.104], [9.696, 2.435, 7.877], [3.255, 9.564, 2.488], [4.992, 8.323, 11.147], [0.53, 2.364, 3.493], [5.098, 2.007, 7.99], [11.626, 4.016, 5.898], [4.27, 5.311, 0.133], [7.192, 1.108, 6.02], [2.353, 2.318, 6.21], [7.308, 6.791, 9.717], [10.206, 7.763, 9.62], [2.188, 1.716, 0.841], [9.786, 8.685, 5.976], [6.159, 7.506, 1.644], [0.511, 9.641, 10.053], [4.453, 9.077, 5.37], [2.271, 12.088, 8.271], [9.523, 4.527, 10.37], [8.078, 9.946, 1.221], [9.587, 8.061, 3.003], [2.297, 6.196, 6.638], [4.546, 6.45, 4.085], [8.867, 6.735, 0.358], [1.293, 2.103, 10.089], [7.072, 6.925, 6.277], [0.093, 4.891, 8.922], [7.004, 4.261, 8.346], [1.552, 4.513, 11.724], [11.533, 5.161, 2.555], [8.94, 11.177, 3.927], [4.688, 3.828, 5.44], [9.747, 0.337, 0.753], [4.88, 8.357, 8.125], [9.171, 11.518, 7.218], [5.282, 11.139, 0.196], [6.182, 4.261, 2.608], [3.169, 4.085, 8.914], [6.367, 10.999, 9.269], [5.754, 11.771, 3.552], [11.786, 6.582, 11.814], [9.489, 10.925, 10.181], [11.939, 0.248, 6.002], [1.26, 9.297, 6.958]]}}, "run_times": ["tight r²SCAN relaxation in our DFT code, 6 runs (100 atoms): 47 to 188 s each on 16 vCPUs (AMD EPYC, Intel Xeon).", "r²SCAN relaxations in our DFT code at a strain of each sign, 24 runs (100 atoms): 84 to 333 s each on 16 vCPUs (AMD EPYC, Intel Xeon)."]}